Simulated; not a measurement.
{"formula": "CdIn5Ga4", "space_group": "P4/mmm", "property": "plasma frequency and Fermi velocity", "method": {"name": "r²SCAN", "program": "The DFT code and BoltzTraP2 26.3.1", "known_error": "In our tests on 28 metals, its plasma frequencies missed the measured ones by 13% in the median and were mostly too high, most of all in the magnets Fe and FeSn, at 1.7 and 2.6 times the measured."}, "caution": "Some of these results are doubtful; see the notes after them.", "values": {"plasma_frequency_eV": null, "rms_fermi_velocity_1e5_m_per_s": null, "resistivity_times_mean_free_path_1e-16_ohm_m2": null}, "structure": {"cell": {"a": 3.233, "c": 21.534}, "sites": [["Cd", "1a", 0, 0, 0], ["In", "1d", 0.5, 0.5, 0.5], ["In", "2h", 0.5, 0.5, 0.1073], ["In", "2h", 0.5, 0.5, 0.3038], ["Ga", "2g", 0, 0, 0.2051], ["Ga", "2g", 0, 0, 0.4021]], "relaxed_in": "r²SCAN", "starting_structure": "a calculated one from the Alexandria database"}, "ground_state": {"method": "r²SCAN", "program": "dft", "energy_above_hull_meV_per_atom": 88, "magnetic_order": "none"}, "notes_on_the_results": {"notes": ["BoltzTraP2 interpolated the bands from 1530 irreducible k-points. The sums over the Fermi surface are at 300 K, without spin–orbit coupling. The plasma frequency is Drude's, unscreened. All electrons are taken to have one mean free path λ, which isn't calculated. Correlations that make electrons heavier are left out. The figures below failed a check, so they are only a guide, and aren't given as values.", "The plasma frequency is 9.20 eV in the ab plane and 8.45 along c, with a root mean square of 8.96. The root-mean-square velocity is 13.6 × 10⁵ m/s.", "The resistivity times λ is 8.39 × 10⁻¹⁶ Ω m² in the ab plane and 10.3 along c, with a harmonic mean of 8.95.", "These figures aren't quite converged: between the two densest k-meshes that were used, the lowest, the middle and the highest plasma frequency differ by 0.28, 0.40 and 0.40 eV, and their root mean square by 4%.", "These figures fail our check of the slopes at some points, where the interpolated ones are about 8% too shallow."]}, "run_times": {"this_property": ["r²SCAN single point with band energies (10 atoms, 196 k-points, bands at 56 k-points): 21 s on 4 vCPUs (AMD EPYC).", "r²SCAN single point with band energies, 8 runs (10 atoms, 196 k-points): from 13 s (bands at 240 k-points) to 55 s (bands at 1,530 k-points) on 16 vCPUs, summing to 3.1 min.", "BoltzTraP2, band interpolation and Boltzmann transport, 5 runs (10 atoms, 11 bands): from 15 s (56 irreducible k-points) to 35 s (1,530 irreducible k-points) on 4 vCPUs (AMD EPYC), summing to 1.9 min.", "Together these used 58 vCPU-minutes."]}}